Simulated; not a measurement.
{"formula": "Cs2PbGeBr6", "space_group": "Fm-3m", "property": "orbital make-up of the electronic states", "method": {"name": "r²SCAN+rVV10, with Löwdin's projections of the states", "program": "our DFT code", "known_error": "In our tests on 61 crystals, our DFT code and VASP agreed within 0.05 eV on a centre and 1 point on a share nine times in ten, but another choice of orbitals often changes a share by 10 to 60% of itself, and typically moves a centre by 0.1 eV, or by 0.3 for an early metal's d and 0.7 for a metal's p."}, "notes": ["Our DFT code projects the states on free atoms' orbitals, made orthogonal by Löwdin's method, and our own script averages over energy, so counts and shares are approximate.", "A shell's centre is the mean energy of the middle 80% of its filled states, over all its element's atoms, and its marks are the means around their 10% and 90% points. Its count includes its share of the bonds, so a formally empty shell has one too.", "Energies are from the valence-band top, and states are counted down to −17 eV. A shell may have gaps between its marks, so its centre is a mean and needn't be a level. Weight in a distant band can pull a mark far out, and the centre too.", "The shares of the highest filled and the lowest empty state are means over any states that are degenerate with them. Those within 0.3 eV can differ, since a flatter band nearby can outweigh that state.", "The rest of the states lies in shells that aren't named, such as most elements' outer s, or in no orbital, as between the atoms. Most metals' empty p shells aren't projected on, so their neighbours' counts and shares take in part of that weight.", "The empty d shell of Cs isn't projected on, so the other atoms' shares take in part of that weight.", "These states are calculated without spin–orbit coupling, which would split Br 4p, Cs 5p and Pb 6p, and could mix or swap the make-up of the band edges.", "The remaining notes are on the crystal's structure and ground state.", "Without spin–orbit coupling, the gap in r²SCAN+rVV10 of a compound of Pb, Bi or Po can be far wider than the real one, as it is in PbTe and Bi₂Te₃.", "With spin–orbit coupling a gap in r²SCAN+rVV10 is usually too narrow, so it needn't be nearer the real one than the gap without."], "values": {"filled_shells": {"Cs 5p": {"electrons_per_atom": 6.0, "centre_eV": -8.7, "lower_mark_eV": -8.7, "upper_mark_eV": -8.7}, "Pb 6s": {"electrons_per_atom": 1.9, "centre_eV": -7.83, "lower_mark_eV": -10.2, "upper_mark_eV": -2.1}, "Pb 6p": {"electrons_per_atom": 1.5, "centre_eV": null, "lower_mark_eV": null, "upper_mark_eV": -2.1}, "Ge 4s": {"electrons_per_atom": 1.9, "centre_eV": -7.14, "lower_mark_eV": -10.9, "upper_mark_eV": -1.3}, "Ge 4p": {"electrons_per_atom": 1.7, "centre_eV": null, "lower_mark_eV": null, "upper_mark_eV": -3.0}, "Br 4p": {"electrons_per_atom": 5.5, "centre_eV": -3.09, "lower_mark_eV": -4.9, "upper_mark_eV": -2.2}}, "shares_within_0.3_eV_of_the_valence_band_top_percent": {"Br 4p": 57, "Ge 4s": 20, "Pb 6s": 13, "Pb 6p": 4, "Ge 4p": 4, "the rest": 2}, "shares_within_0.3_eV_of_the_conduction_band_bottom_percent": {"Pb 6p": 43, "Ge 4p": 40, "Br 4p": 4, "the rest": 13}, "shares_of_the_highest_filled_state_percent": {"Br 4p": 63, "Ge 4s": 22, "Pb 6s": 14}, "shares_of_the_lowest_empty_state_percent": {"Pb 6p": 45, "Ge 4p": 41, "the rest": 13}}, "structure": {"cell": {"a": 11.365}, "sites": [["Cs", "8c", 0.25, 0.25, 0.25], ["Pb", "4a", 0, 0, 0], ["Ge", "4b", 0.5, 0.5, 0.5], ["Br", "24e", 0.2588, 0, 0]], "relaxed_in": "r²SCAN+rVV10", "starting_structure": "a calculated one from the Alexandria database"}, "ground_state": {"method": "r²SCAN+rVV10", "program": "our DFT code", "energy_above_hull_meV_per_atom": 22, "magnetic_order": "none"}, "notes_on_the_results": {"notes": ["Part of Pb 6p lies far down, among the s bands, which pull its lower mark down to −15.5 eV, and can pull its centre too, which comes out at −5.66 eV, so neither is given as a value.", "Part of Ge 4p lies far down, among the s bands, which pull its lower mark down to −15.4 eV, and can pull its centre too, which comes out at −5.82 eV, so neither is given as a value.", "The highest energy at which Cs 5p holds most of the states is −8.62 eV, with no empty range between that and the next filled states."]}, "run_times": {"this_property": ["Our DFT code, r²SCAN+rVV10 single point with density of states (10 atoms, 4×4×4 k-mesh, 9×9×9 k-mesh for the density of states): 10 s on 16 vCPUs (Intel Xeon)."]}}